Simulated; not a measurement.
{"formula": "Lu2SiO5", "space_group": "P2_1/c", "property": "band gap", "method": {"name": "HSE06, without phonons or spin–orbit coupling, but for the values that name the coupling", "program": "dft"}, "notes": ["Coordinates of k are in the reciprocal axes of the conventional cell.", "The remaining notes are on the crystal's structure and ground state.", "A real form can lie above another if it is made at high pressure or temperature. DFT can also misrank two forms, as r²SCAN puts rutile above anatase, and hcp Co above bcc."], "caution": "The crystal's structure or ground state is in some doubt; see the notes after the results.", "values": {"band_gap_eV": 6.35, "gap_type": "indirect", "valence_top_at": "zone-boundary point k = (0, 0.5, 0)", "conduction_bottom_at": "Γ", "least_direct_gap_eV": 6.66, "least_direct_gap_at": "Γ", "band_gap_with_spin_orbit_eV": 6.29}, "measured": ["Measured on Lu2SiO5 (C2/c): optical gap 6.6 eV (8 K)."], "structure": {"cell": {"a": 9.045, "b": 6.634, "c": 6.611, "beta": 101.49}, "sites": [["Lu", "4e", 0.033, 0.1185, 0.2296], ["Lu", "4e", 0.3555, 0.1411, 0.0073], ["Si", "4e", 0.2978, 0.5967, -0.0004], ["O", "4e", 0.108, 0.1217, 0.9248], ["O", "4e", 0.1151, 0.6456, 0.9763], ["O", "4e", 0.2885, 0.0598, 0.3018], ["O", "4e", 0.3561, 0.0633, 0.6835], ["O", "4e", 0.3994, 0.7039, 0.5028]], "relaxed_in": "r²SCAN", "starting_structure": "a measured one from the Crystallography Open Database"}, "ground_state": {"method": "r²SCAN", "program": "dft", "energy_above_hull_meV_per_atom": 18, "band_gap_eV": 5.23, "magnetic_order": "none"}, "notes_on_the_results": {"notes": ["The gap with spin–orbit coupling is HSE06's, less the 0.06 eV that the coupling takes from the gap in r²SCAN on this structure.", "The remaining notes are on the crystal's structure and ground state.", "The crystal lies 18 meV per atom above another structure of this formula, a measured one (COD 2300211) in space group C2/c."], "on_the_method": {"known_error": "In our tests on 19 crystals other than halides to which it gave over 6 eV, HSE06 missed the measured gap, mostly an edge of absorption, by 0.65 eV on average, and was usually too narrow."}}, "run_times": {"this_property": ["HSE06 single point with band energies (32 atoms, 18 k-points, bands at 2 k-points): 1.9 min on 16 vCPUs (AMD EPYC).", "r²SCAN+SOC single point with band energies (32 atoms, 24 k-points, with a search for the band edges over many further k-points): 28 min on 16 vCPUs (AMD EPYC).", "Together these used 7.9 vCPU-hours.", "Of these, the runs added for a study of the band edges with spin–orbit coupling (methods run: r²SCAN+SOC) used 7.4 vCPU-hours.", "A calculation may also rest on runs that weren't added for it."]}}